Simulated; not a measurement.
{"formula": "AgScP2S6", "space_group": "P-31c", "property": "point defect", "of": {"defect": "As on S's site"}, "method": {"name": "r²SCAN+rVV10 supercell at one k-point, searched from several starting structures in PBEsol, corrected for its size, and set against HSE06's band edges", "program": "VASP 6.6.1, with our DFT code for the band edges and the permittivity, and pydefect 0.10.1 for the correction", "known_error": "Twenty-four acceptors' levels were 0.26 eV from measured ones on average, and mostly too deep; formation energies were 0.5 eV off for Schottky and Frenkel pairs, nearly all in halides, and a like calculation of neutral oxygen vacancies was 0.8 eV off."}, "notes": ["Charges from +1 to −1 were calculated, in a supercell of 60 atoms whose images lie 10.7 Å apart. There, at one mean-value k-point, away from Γ, VASP relaxed seven defect structures with PBEsol, and then, with r²SCAN+rVV10, the best at each charge that the defect held. A relaxation stops, often at its first step in the second functional, once it is predicted to gain under 4 meV more in the first or 8 meV in the second, and that gain is counted. One that runs out of steps may have up to 50 meV left. The size correction (after Kumagai and Oba) uses a static permittivity of 5.4 to 12.4 by axis.", "The remaining notes are on the crystal's structure and ground state.", "r²SCAN+rVV10 puts Cu's and Ag's filled d levels too high, so such a compound's gap is typically 0.6 to 1.1 eV too narrow, and can close."], "caution": "Some of these results are doubtful; see the notes after them.", "structure": {"cell": {"a": 6.163, "c": 12.914}, "sites": [["Ag", "2c", "1/3", "2/3", 0.25], ["Sc", "2a", 0, 0, 0.25], ["P", "4f", "1/3", "2/3", 0.6644], ["S", "12i", 0.0303, 0.3383, 0.6209]], "relaxed_in": "r²SCAN+rVV10", "starting_structure": "a measured one from the Crystallography Open Database"}, "values": {"host_band_gap_eV": 2.96, "stable_charges": [1, 0, -1], "transition_levels": [{"charges": "+1/0", "above_valence_band_eV": 0.6, "below_conduction_band_eV": 2.36}, {"charges": "0/-1", "above_valence_band_eV": 1.4, "below_conduction_band_eV": 1.56}], "formation_energy_with_fermi_level_at_valence_band_top_eV": {"+1": 0.84, "0": 1.44, "-1": 2.84}, "formation_energy_with_fermi_level_in_mid_gap_eV": 1.36, "growth_for_these_energies": {"favours_the_defect": "most", "chemical_potentials_from_elements_at_0_K_eV": {"As": 0.0, "S": -0.5}, "in_equilibrium_with": ["elemental As", "solid AgP₂ from the Materials Project", "solid Sc₂S₃ from the Materials Project"]}, "unpaired_electrons": {"+1": 0, "0": 1, "-1": 0}, "capture_of_a_carrier": {"charge_before": 0, "captures": "electron", "zero_phonon_line_eV": 1.56, "relaxation_energy_eV": 0.36, "mean_phonon_energy_meV": 34, "huang_rhys_factor": 10.6, "classical_barrier_to_nonradiative_capture_eV": 1.02, "emission_peak_if_radiative_eV": 1.21, "emission_width_at_300_K_eV": 0.34}}, "ground_state": {"method": "r²SCAN+rVV10", "program": "our DFT code", "energy_above_hull_meV_per_atom": 0, "magnetic_order": "none"}, "notes_on_the_results": {"notes": ["Aligned by the mean electrostatic potential, HSE06's valence-band top lies 0.46 eV below r²SCAN+rVV10's, and its conduction-band bottom 0.35 eV above r²SCAN+rVV10's, whose gap is 2.16 eV with the supercell's settings. Unless it is said below, a deep level stays put while those edges move, so its depth changes by that edge's shift.", "At a charge of −1, it has 1 P at 2.19 Å, 1 Ag at 2.58 Å and 1 Sc at 2.65 Å, where S had 1 P at 2.03 Å, 1 Sc at 2.60 Å and 1 Ag at 2.78 Å, and lies 0.3 Å off the site. At a charge of 0, with one unpaired electron and 63% of the atoms' spin on one As and one Ag, it has 1 P at 2.24 Å and 1 Ag at 2.71 Å, where S had 1 P at 2.03 Å and 1 Ag at 2.78 Å. At a charge of +1, it has 1 P at 2.29 Å and 1 Ag at 2.63 Å, where S had 1 P at 2.03 Å and 1 Ag at 2.78 Å, and lies 0.3 Å off the site.", "At a charge of 0 the defect can capture an electron from the conduction-band bottom, which frees 1.56 eV. The atoms then move, by 4.0 amu^½ Å in mass-weighted distance, and give 0.36 eV to phonons, so the emission peaks at 1.21 eV. Of that relaxation, 0.11 eV is the correction for the cell's size, mostly for the ions' polarisation beyond it. The motion and its forces are only those within the cell. By the forces that set off that motion, the phonons' mean energy is 34 meV, and so the Huang–Rhys factor is 11. That makes the band 0.26 eV wide at half its height in the cold, and 0.34 eV at 300 K. The two states' parabolas cross 1.0 eV up, which is the classical barrier to capture without light. Any error in HSE06's gap passes into these energies. Stiff modes rule the phonons' mean energy, so the Huang–Rhys factor is a lower bound. In our tests in GaN, this method's emission peaks were 0.15 to 0.9 eV too low.", "With the Fermi level less than 0.12 eV below the conduction-band bottom its energy is below zero, so it would form until it had pushed the Fermi level back.", "Only the nearest neighbours are listed, so longer bonds may be left out. HSE06 often makes so wide a gap too narrow, by a few tenths of an eV or, in the widest, by over 2 eV, so levels may lie further from one edge or both than is given, and one just inside the true gap may be missed. The edges' error also passes into the formation energies of charged states, and of those with a shallow or localised carrier."]}, "run_times": {"this_property": ["Our DFT code, r²SCAN single point, 2 runs (20 atoms): 9 s (32 k-points) and 14 s (108 k-points) on 4 vCPUs (AMD EPYC).", "Our DFT code, r²SCAN single point with band energies, 3 runs (20 atoms, 32 k-points): from 7 s (bands at 31 k-points) to 9 s (bands at 26 k-points) on 16 vCPUs (AMD EPYC), summing to 24 s.", "Our DFT code, r²SCAN single point with band energies (20 atoms, 75 k-points, bands at 4 k-points): 10 s on 4 vCPUs (AMD EPYC).", "Our DFT code, HSE06 single point with band energies (20 atoms, 32 k-points, bands at 4 k-points): 1.7 min on 16 vCPUs (AMD EPYC).", "Our DFT code, r²SCAN DFPT Γ-point phonons, permittivity and Born charges with their ground state (20 atoms, 48 k-points, further k-points of its own for the field's response): 64 s on 16 vCPUs (AMD EPYC).", "pydefect, finite-size charge corrections, 30 runs: 2 to 5 s each on 4 vCPUs (AMD EPYC), summing to 87 s.", "Its runs, timed or not, include those on the perfect crystal, and any on an element, but not those behind its hull of competing phases."]}}